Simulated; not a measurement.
{"formula": "Ba5Y2Al2ZrO13", "space_group": "P6_3/mmc", "property": "Bader charges", "method": {"name": "r²SCAN, with Bader's analysis of the density", "program": "our DFT code", "known_error": "In our tests on over 100 crystals, our DFT code's and VASP's mean charges of an element differed by 0.01 e in the median, and by about 0.3 e at most, in perchlorates, where our DFT code's match a calculation with all the electrons."}, "notes": ["Sites are numbered by element in the order of the structure's list, and are given only where an element's atoms differ by 0.05 e or more.", "A Bader charge is not an oxidation state: in a salt it's usually smaller, and in an alloy it also counts how the atoms share the space.", "Our own script averages the atoms' charges, and gives any maximum of the density on a bond between two like atoms of a non-metal or metalloid to those atoms.", "The remaining notes are on the crystal's structure and ground state.", "The gap in r²SCAN is typically 20 to 30% too narrow, by our tests."], "structure": {"cell": {"a": 5.976, "c": 25.048}, "sites": [["Ba", "2c", "1/3", "2/3", 0.25], ["Ba", "4e", 0, 0, 0.137], ["Ba", "4f", "1/3", "2/3", 0.5412], ["Y", "4f", "1/3", "2/3", 0.104], ["Al", "4f", "1/3", "2/3", 0.6812], ["Zr", "2a", 0, 0, 0], ["O", "2d", "1/3", "2/3", 0.75], ["O", "12k", 0.1621, 0.3242, 0.05], ["O", "12k", 0.4943, 0.9886, 0.6585]], "relaxed_in": "r²SCAN", "starting_structure": "a calculated one from the Materials Project"}, "values": {"mean_charges_e": {"Ba": 1.57, "Y": 2.21, "Al": 2.55, "Zr": 2.61, "O": -1.54}, "charges_of_unlike_sites_e": {"Ba1": 1.62, "Ba2": 1.55, "Ba3": 1.56, "O1": -1.72, "O2": -1.44, "O3": -1.6}, "mean_basin_volumes_Å3": {"Ba": 25.6, "Y": 11.8, "Al": 3.5, "Zr": 9.7, "O": 16.3}}, "ground_state": {"method": "r²SCAN", "program": "our DFT code", "energy_above_hull_meV_per_atom": 15, "magnetic_order": "none"}, "run_times": {"this_property": ["Our DFT code, r²SCAN single point with Bader charges (46 atoms, 98 k-points): 26 s on 16 vCPUs (AMD EPYC)."]}}